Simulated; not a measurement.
{"formula": "Li4Ce3Ge4", "space_group": "Immm", "property": "electric field gradients and quadrupole couplings", "method": {"name": "r²SCAN", "program": "dft", "known_error": "In our tests on 74 crystals, none a known magnet or with a U, 83 quadrupole couplings lay typically 10% from the measured ones, but small ones can be far off, and in four salts with nearly degenerate d orbitals Fe's Mössbauer splittings were mostly 1.6 to 3 times too large."}, "notes": ["The gradients are for atoms at rest. Vzz is the tensor's principal value of largest size. A coupling is the size of eQVzz/h, for the isotope's tabulated quadrupole moment Q (Stone, IAEA, INDC(NDS)-0833, 2021). A site's number counts its element's sites in the structure's order.", "Spin–orbit coupling is left out, which can move the gradients at and beside Ce. In our tests it moved some heavy elements' by next to nothing, and Bi's in Bi₂Se₃ by over half.", "The remaining notes are on the crystal's structure and ground state.", "r²SCAN leaves the 4f electron of trivalent Ce at the Fermi level, which can make an insulator a metal. A partly filled 4f shell has several states in r²SCAN, and a calculation can end in one that is up to 0.1 eV per atom above the lowest.", "r²SCAN can give a metal moments that are too large, or that the real one lacks, and can choose the wrong order."], "caution": "Some of these results are doubtful; see the notes after them.", "values": {"sites": {"Li": {"Vzz_1e21_V_per_m2": 0.05, "asymmetry": 0.79, "isotope": "7Li", "quadrupole_coupling_size_MHz": 0.044, "highest_NQR_line_MHz": 0.024}, "Ce1": {"Vzz_1e21_V_per_m2": null}, "Ce2": {"Vzz_1e21_V_per_m2": null}, "Ge1": {"Vzz_1e21_V_per_m2": 8.65, "asymmetry": 0.26, "isotope": "73Ge", "quadrupole_coupling_size_MHz": 41.0, "highest_NQR_line_MHz": 6.79}, "Ge2": {"Vzz_1e21_V_per_m2": 8.45, "asymmetry": 0.02, "isotope": "73Ge", "quadrupole_coupling_size_MHz": 40.1, "highest_NQR_line_MHz": 6.68}}}, "structure": {"cell": {"a": 4.458, "b": 6.872, "c": 14.715}, "sites": [["Li", "8l", 0, 0.3102, 0.3291], ["Ce", "2a", 0, 0, 0], ["Ce", "4j", 0.5, 0, 0.3672], ["Ge", "4h", 0, 0.1831, 0.5], ["Ge", "4i", 0, 0, 0.213]], "relaxed_in": "r²SCAN", "starting_structure": "a measured one from the Crystallography Open Database"}, "ground_state": {"method": "r²SCAN", "program": "dft", "energy_above_hull_meV_per_atom": 0, "magnetic_order": "antiferromagnetic", "kind_of_order_is_decided_in_this_method": false}, "notes_on_the_results": {"notes": ["In 10²¹ V/m², Vzz comes out as +6.98 (asymmetry 0.47) at Ce1 and +7.89 (asymmetry 0.28) at Ce2. That isn't given as a value, since the f shell may be partly filled, and this calculation can't be relied on for which of its orbitals are filled.", "At Ge1 and Ge2, a coarser mesh of k-points may change the gradient by up to a quarter, or by 0.04 × 10²¹ V/m² where it is small.", "The gradients are those of the magnetic state, whose order, uneven filling of the orbitals or slight distortion can give a site a gradient or an asymmetry that the structure's symmetry forbids. Where it makes a site's atoms differ, the largest is given. Vzz runs from +0.039 to +0.046 at Li. An NQR line leaves out the hyperfine field of that order, which would split it.", "The remaining notes are on the crystal's structure and ground state.", "The magnetic order is undecided, since the lowest states are too close to rank with confidence.", "The magnetic order is in doubt, since the runs that ranked the orders may have filled the orbitals differently.", "In its magnetic order, a distortion shifts atoms by up to 0.02 Å, which is averaged out in the structure that is given."]}, "run_times": {"this_property": ["r²SCAN single point with electric field gradients, with its SCF unconverged, 5 runs (22 atoms, spin-polarised): from 5.8 min (6×6×6 k-mesh) to 44 min (504 k-points) on 16 vCPUs (AMD EPYC), summing to 1.7 h.", "r²SCAN single point with electric field gradients, 3 runs (22 atoms, spin-polarised): from 20 min (6×6×6 k-mesh) to 3.6 h (504 k-points) on 32 vCPUs, summing to 5.6 h.", "Together these used 208 vCPU-hours."]}}